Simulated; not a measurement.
{"what": "Modifying a surface, as before an etch: added I, on bare Ir(100)", "coverage": "12 I atoms in the cell, which is 10.2 per nm², or 3/4 for each (1×1) cell of the unreconstructed face", "series": "The coverage changes, through 1, 4, 8, 12 and 16 in the cell.", "method": "Plane-wave PAW DFT in our DFT code, with a smooth cutoff centred on 570 eV, a Γ-centred 3×3 mesh, a dipole correction, and Gaussian smearing of 0.2 eV, extrapolated to zero. Slabs and gases were relaxed in r²SCAN+rVV10. RPBE and rev-vdW-DF2 are single points on the r²SCAN+rVV10 structures and lattice, and of those only rev-vdW-DF2 has dispersion. The cell keeps the untreated lattice, so a modified layer can be strained. Energies have no zero-point, thermal or spin–orbit terms, and none is a barrier. Each slab's energy had a search for lower electronic states, spin-polarised ones included. Each gas is the lowest of a few shapes, in each functional's own lowest spin, which needn't be the measured ground state.", "starting_surface": "Ir₈₀, over 117.6 Å². The slab was cut from the bulk crystal, with 5 atomic layers. The lowest 2 are held at the bulk's places. It lacks any reconstruction that needs a larger cell or another number of atoms, which the real clean face can have.", "search": "Basin hopping with short anneals, on the learned potentials PET-MAD-XS and PET-MAD-S (1.6), which have no spin, tried 16,029 structures, with the added atoms on the surface, in its bonds and beneath it. From the lowest, 400 more were tried on another learned potential. The lowest structures on like materials, at a lower coverage (repeated at other sites) and with other added elements were also tried here, first on a learned potential. The surface's own atoms could move, but none was added or lost. A structure didn't count if a molecule had come off, if two like added atoms had bonded, if one lay among the held atoms, or if it stood over 6 Å above the starting top. DFT calculated 21 of them and relaxed 19, with PET-MAD-S choosing the optimiser's steps. DFT ranked them without spin, apart from the few that had a search for lower states, and then tried 17 of the others again with spin. The lowest in this cell needn't be the real surface's form, nor one that it can reach.", "known_errors": "This kind's check against measurements passed for structures, and missed for energies and levels. In r²SCAN+rVV10, 25 bond lengths of adatoms on metals, Si and Ge were off by a mean 1.3% (0.03 Å), and the commonest site was right in all 30 layers, though for I on Ni(100) the lowest structure was a rebuilt one, and not the measured overlayer. It overbound H, O, Cl and I on metals by a mean 12% of the bond to the free atom (0.41 eV in 14 cases, against a mark of 8%), and by 28% in the four with a halogen. On those 14, rev-vdW-DF2 erred by 12% and RPBE by 5%. They take the lowest calculated coverage, which can be below the measured one. In r²SCAN+rVV10, eight changes of a work function, ionisation energy or electron affinity were off by a mean 38% (0.51 eV, against a mark of 25%), and 11 of 12 measured signs were right. The largest error was 87% (2.6 eV), for O on diamond, where the search found a rebuilt layer that the real surface needn't have. Against nine measured enthalpies of reactions among main-group gases, the bare electronic energies were off by a mean 2% (0.16 eV) in r²SCAN+rVV10, 8% in RPBE, 5% in rev-vdW-DF2 and 2% in HSE06. Against four of tungsten's fluorides, which also lack spin–orbit coupling, r²SCAN+rVV10 overbound by a mean 7% (0.9 eV). Removal energies haven't been checked against measurements, and aren't etch rates. They can jump by several eV between coverages, with how well the hole heals. Of about 1,600 whose remaining atoms another calculation also reached, a fifth were over 10% lower with the rest in its lowest known form. RPBE's removal energies can be far below the others'. In one test each on Si, TiN and HfO₂, relaxing the slabs in RPBE at its own volume raised them by 1, 5 and 19% (up to 0.65 eV), which closed under a fifth of that difference. A second search, twice as hard and from another seed, ended over 0.05 eV a cell above or below the first in 3 of 78 plain overlayers, and in 33 of 76 rebuilt layers. Those 33 differed by a median 3% of the mean reaction energy (0.04 eV), and four by over 10%. On the same structures and one k-point, VASP differed from our DFT code by a mean 0.7% in both 173 reaction energies (0.01 eV) and 100 removal energies (0.03 eV). Lower structures can still have been missed. A rebuilt layer's shift of levels depends on the structure that its search ended in, which all the methods share. In 76 such layers a second search moved it by a mean 22% (0.24 eV) in r²SCAN+rVV10, and by up to 2 eV, with a change of sign. It moved 78 plain overlayers' shifts by a mean 4%, and seven of those by 0.05 to 0.5 eV.", "lowest_structure_in_r²SCAN+rVV10": "Back bonds broken in the cell: 8. Added atoms that lie beneath a neighbour: 3. Atoms other than H, N, O, S and halogens that lie over 1.2 Å from the starting places that they best match: 1 Ir (up to 5.9 Å; 1 lifted by over 1.5 Å, and at most 4.0).", "reaction_energies_eV (negative is downhill)": [{"reaction": "1/2 I₂(g) → I(surface)", "mean_from_the_starting_surface": {"r²SCAN+rVV10": -1.54, "RPBE": -0.76, "rev-vdW-DF2": -1.35}, "methods_on_its_sign": "they agree", "mean_from_8_to_12_in_the_cell": {"r²SCAN+rVV10": -0.35, "RPBE": 0.09, "rev-vdW-DF2": -0.29}}, {"reaction": "I(g) → I(surface)", "mean_from_the_starting_surface": {"r²SCAN+rVV10": -2.59, "RPBE": -1.76, "rev-vdW-DF2": -2.46}, "methods_on_its_sign": "they agree"}, {"reaction": "HI(g) → I(surface) + 1/2 H₂(g)", "mean_from_the_starting_surface": {"r²SCAN+rVV10": -1.49, "RPBE": -0.73, "rev-vdW-DF2": -1.34}, "methods_on_its_sign": "they agree"}], "taking_off_an_atom": {"about": "The energy to take one atom of the surface into the gas, alone or with ligands from within 5 Å. PET-MAD-S ranked up to 12 unlike atoms that have enough within that reach, mostly with only their own and the nearest others, and DFT relaxed what the easiest of those left behind. That had no further search, so each value is an upper bound on its reaction's energy in this cell. A lone atom was taken from a modified site. Bonds and moves are net changes, since a like atom can drop into the hole. Only these products were tried.", "from_this_surface": [{"leaves_as": "IrI₃(g)", "its_unpaired_electrons_in_r²SCAN+rVV10": 2, "energy_eV": {"r²SCAN+rVV10": 3.25, "RPBE": 1.63, "rev-vdW-DF2": 3.11}, "methods_on_the_sign": "they agree", "bonds_cut": {"Ir–I": 3}, "its_ligands": "It had 3 of its 3 ligands already.", "atoms_tried": 11, "largest_move_of_the_rest_Å": 0.12}], "from_the_starting_surface": [{"leaves_as": "Ir(g)", "its_unpaired_electrons_in_r²SCAN+rVV10": 3, "energy_eV": {"r²SCAN+rVV10": 8.32, "RPBE": 7.08, "rev-vdW-DF2": 8.44}, "methods_on_the_sign": "they agree", "bonds_cut": {"Ir–Ir": 8}, "atoms_tried": 1, "largest_move_of_the_rest_Å": 0.06}]}, "the_modified_layer": {"about": "All in r²SCAN+rVV10, as means over each group. For the surface's own atoms, two numbers are the values before and after the modification. Bonds are judged by distance. A back bond joins two of the starting surface's atoms, other than H and terminal groups, and counts as broken once it's 25% longer or another atom has gone into it. ICOHP (more negative for a stronger covalent bond, and not a bond energy) and the bond order ICOBI come from our DFT code's own, still provisional projection, and compare only between bonds of the same elements. Bader's charges are left out where their basins are in doubt. Löwdin's depend on the projection, and show only trends.", "added_atoms": [{"atoms": "5 I, bonded to 1 Ir", "height_over_those_Å": 1.94, "Bader_charge_e": -0.19, "Löwdin_charge_e": -0.18, "I–Ir": {"length_Å": 2.645, "range_Å": [2.59, 2.68], "ICOHP_eV": -2.57, "ICOBI": 0.53}}, {"atoms": "2 I, bonded to 4 Ir", "height_over_those_Å": 1.91, "Bader_charge_e": 0.1, "Löwdin_charge_e": 0.24, "I–Ir": {"length_Å": 2.734, "range_Å": [2.67, 2.77], "ICOHP_eV": -1.65, "ICOBI": 0.27}}, {"atoms": "2 I, bonded to 2 Ir", "height_over_those_Å": 1.77, "Bader_charge_e": 0.04, "Löwdin_charge_e": 0.11, "I–Ir": {"length_Å": 2.666, "range_Å": [2.63, 2.69], "ICOHP_eV": -2.22, "ICOBI": 0.39}}, {"atoms": "2 I, bonded to 2 Ir, with at least one of those over 0.6 Å above it", "height_over_those_Å": 0.63, "Bader_charge_e": 0.02, "Löwdin_charge_e": 0.09, "I–Ir": {"length_Å": 2.635, "ICOHP_eV": -2.42, "ICOBI": 0.42}}, {"atoms": "1 I, bonded to 3 Ir, with at least one of those over 0.6 Å above it", "height_over_those_Å": 0.98, "Bader_charge_e": 0.15, "Löwdin_charge_e": 0.28, "I–Ir": {"length_Å": 2.663, "range_Å": [2.61, 2.71], "ICOHP_eV": -2.14, "ICOBI": 0.36}}], "lowest_and_highest_added_atom_over_the_starting_top_Å": [1.32, 5.74], "mean_distance_to_the_nearest_like_added_atom_Å": {"I": 3.61}, "the_surface's_atoms": [{"atoms": "12 Ir, bonded to 1 I of the added atoms", "rise_Å": 0.02, "Bader_charge_e": [-0.06, -0.02], "change_of_Löwdin_charge_e": 0.04, "back_bonds_an_atom": {"before": 8.0, "kept": 7.8, "broken": 0.2}, "kept_back_bonds": {"to": "Ir", "length_Å": [2.672, 2.682], "ICOHP_eV": [-1.62, -1.57], "ICOBI": [0.297, 0.279]}}, {"atoms": "3 Ir, bonded to 2 I of the added atoms", "rise_Å": 0.05, "Bader_charge_e": [-0.06, -0.04], "change_of_Löwdin_charge_e": 0.03, "back_bonds_an_atom": {"before": 8.0, "kept": 7.3, "broken": 0.7}, "kept_back_bonds": {"to": "Ir", "length_Å": [2.669, 2.706], "ICOHP_eV": [-1.61, -1.49], "ICOBI": [0.295, 0.265]}}, {"atoms": "1 lifted Ir, bonded to 6 I of the added atoms", "rise_Å": 3.96, "Bader_charge_e": [-0.06, 0.15], "change_of_Löwdin_charge_e": 0.17, "back_bonds_an_atom": {"before": 8.0, "kept": 0.0, "broken": 8.0}}], "broken_back_bonds_in_the_cell": 8}, "levels_eV": {"work_function_before_and_after": {"r²SCAN+rVV10": [5.73, 6.0], "RPBE": [5.4, 5.66], "rev-vdW-DF2": [5.8, 5.89]}, "its_change": {"r²SCAN+rVV10": 0.27, "RPBE": 0.26, "rev-vdW-DF2": 0.08}}, "other_structures": {"others_that_r²SCAN+rVV10_relaxed_to_within_0.01_to_0.2_eV_a_cell": 9, "some_with_other_sites_or_bonds (which needn't be the next lowest)": [{"r²SCAN+rVV10_energy_above_this_one_eV_a_cell": 0.04, "added_atoms": "6 I bonded to 4 Ir; 4 I bonded to 1 Ir; 1 I bonded to 3 Ir; 1 I bonded to 4 Ir, with at least one of those over 0.6 Å above it. Broken bonds of the surface's own: 8."}, {"r²SCAN+rVV10_energy_above_this_one_eV_a_cell": 0.06, "added_atoms": "5 I bonded to 4 Ir; 4 I bonded to 1 Ir; 2 I bonded to 3 Ir; 1 I bonded to 5 Ir, with at least one of those over 0.6 Å above it. Broken bonds of the surface's own: 8."}, {"r²SCAN+rVV10_energy_above_this_one_eV_a_cell": 3.96, "added_atoms": "8 I bonded to 1 Ir; 4 I bonded to 2 Ir. Broken bonds of the surface's own: 0."}]}, "structure": {"about": "Relaxed in r²SCAN+rVV10, in Cartesian Å, and without its 32 deepest atoms.", "cell": [[10.844, 0.0, 0.0], [0.0, 10.844, 0.0], [0.0, 0.0, 27.0]], "added": ["I 2.32 2.60 15.32", "I 9.93 4.51 15.09", "I 9.83 0.75 14.76", "I 9.43 6.63 12.24", "I 6.53 9.04 12.23", "I 1.70 0.94 12.23", "I 1.69 4.56 12.22", "I 9.13 2.80 11.92", "I 5.37 1.60 11.88", "I 2.68 8.20 11.51", "I 5.54 5.37 11.49", "I 9.79 9.87 10.90"], "others": ["Ir 0.33 2.73 13.54", "Ir 6.77 9.49 9.67", "Ir 9.49 1.33 9.67", "Ir 9.49 6.74 9.66", "Ir 1.36 4.07 9.64", "Ir 1.37 1.36 9.63", "Ir 4.06 6.77 9.63", "Ir 6.80 1.34 9.62", "Ir 9.50 4.08 9.61", "Ir 1.27 9.52 9.60", "Ir 4.04 1.35 9.60", "Ir 4.08 9.52 9.58", "Ir 1.31 6.77 9.58", "Ir 6.83 6.81 9.57", "Ir 4.05 4.04 9.57", "Ir 6.81 4.03 9.56", "Ir 8.15 8.14 7.80", "Ir 8.12 10.84 7.79", "Ir 2.71 2.72 7.79", "Ir 0.01 5.42 7.78", "Ir 8.13 2.70 7.78", "Ir 0.01 2.70 7.78", "Ir 5.42 10.82 7.78", "Ir 10.84 0.02 7.77", "Ir 10.82 8.14 7.77", "Ir 2.71 8.13 7.77", "Ir 2.71 0.01 7.76", "Ir 5.42 5.45 7.76", "Ir 5.42 2.70 7.75", "Ir 5.45 8.14 7.75", "Ir 8.14 5.43 7.75", "Ir 2.70 5.42 7.74", "Ir 9.50 9.49 5.85", "Ir 6.78 9.49 5.85", "Ir 9.49 6.78 5.85", "Ir 4.07 9.49 5.84", "Ir 4.07 4.07 5.84", "Ir 1.35 9.48 5.84", "Ir 1.35 1.36 5.84", "Ir 6.78 4.06 5.83", "Ir 4.07 6.78 5.83", "Ir 6.78 1.37 5.83", "Ir 1.35 4.06 5.83", "Ir 4.07 1.35 5.83", "Ir 9.48 4.06 5.83", "Ir 9.49 1.35 5.83", "Ir 1.36 6.78 5.82", "Ir 6.77 6.77 5.82"]}, "run_times": ["r²SCAN+rVV10 relaxation of the starting surface in our DFT code, with other functionals' single points (80 atoms): 6,289 s on 16 vCPUs (Intel Xeon).", "r²SCAN+rVV10 relaxations of a gas in our DFT code, with other functionals' single points, 6 runs (1 to 4 atoms): 29 to 2,620 s each on 8 vCPUs (AMD EPYC).", "relaxations with the treatment undone, on the learned potential PET-MAD-S (1.6): 31 s on 32 vCPUs (Intel Xeon).", "r²SCAN+rVV10 relaxations of the surfaces that products leave behind, in our DFT code, with other functionals' single points, 2 runs (79 to 88 atoms): 1,375 to 2,798 s each on 32 vCPUs (Intel Xeon).", "basin hopping on the learned potentials PET-MAD-XS and PET-MAD-S (1.6), 2 runs (92 atoms): 1,897 to 2,039 s each on 16 vCPUs (AMD EPYC, Intel Xeon).", "random changes to structures, with no calculation, 2 runs: 6 to 7 s each on 4 vCPUs (AMD EPYC).", "relaxations with a learned potential, and not DFT, 5 runs (92 atoms): 1 to 25 s each on one shared H100.", "r²SCAN+rVV10 relaxations of a coverage's candidates in our DFT code, with other functionals' single points, 3 runs (92 atoms): 2,912 to 9,180 s each on 32 vCPUs (AMD EPYC, AMD EPYC 9755, Intel Xeon)."]}